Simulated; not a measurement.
{"formula": "Mn5Fe", "space_group": "Cmmm", "property": "magnetic moments under pressure", "method": {"name": "r²SCAN, from cells of slightly less and more volume with the shape and atoms relaxed, at 0 K", "program": "dft", "known_error": "In our tests of r²SCAN on three strongly magnetic metals, the net moment's fall with pressure was within 12% of the measured one in two of them, but three times too small in YFe₂, and in 29 crystals whose d ln m/d ln V was 1 or more, another meta-GGA found no magnetic order in half, and typically differed by a factor of two in the rest."}, "notes": ["r²SCAN can give V, Cr or Mn moments that are too large, or that the real metal lacks, and may then make it far too soft. In one test, on ten metals in which a third or more of the atoms were of those elements and had at least 1 μB, three bulk moduli were 24 to 43% below the measured ones, and the rest within 18%.", "The remaining notes are on the crystal's structure and ground state.", "r²SCAN puts the magnetic metals Cr, Fe and Co too low in energy beside many of their compounds, so one that has been made can seem unstable, most of all where that element is among its competing phases.", "r²SCAN can give a metal moments that are too large, or that the real one lacks, and can choose the wrong order.", "r²SCAN's large moments on Mn made several metals' volumes over 5% too large in our tests."], "caution": "The crystal's structure or ground state is in some doubt; see the notes after the results.", "structure": {"cell": {"a": 3.213, "b": 12.061, "c": 4.183}, "sites": [["Mn", "2a", 0, 0, 0], ["Mn", "4i", 0, 0.3357, 0], ["Mn", "4j", 0, 0.1633, 0.5], ["Fe", "2c", 0.5, 0, 0.5]], "relaxed_in": "r²SCAN", "starting_structure": "a calculated one from the Alexandria database"}, "values": {"log_moment_slope_with_log_volume": 0.83, "hydrostatic_bulk_modulus_GPa": 81.7}, "ground_state": {"method": "r²SCAN", "program": "dft", "energy_above_hull_meV_per_atom": 35, "magnetic_order": "antiferromagnetic"}, "notes_on_the_results": {"notes": ["With 2% less and more volume (steps of 0.02 in ln V), and the shape and atoms relaxed, in the same magnetic order, the pressure changes by +1.69 and −1.57 GPa, which is a bulk modulus of 81.7 GPa. Each 1% of volume changes a by 0.44%, b by 0.28% and c by 0.28%.", "The integral of the spin density's size, which is 3.52 μB per atom, changes by −1.69% when squeezed and by +1.62% when stretched, so d ln m/d ln V is 0.83.", "The remaining notes are on the crystal's structure and ground state.", "The crystal's relaxation moved far from the starting structure.", "In its magnetic order, a distortion shifts atoms by up to 0.04 Å, which is averaged out in the structure that is given."]}, "run_times": {"this_property": ["r²SCAN relaxation in a fixed cell, 8 runs (12 atoms, 576 k-points, spin-polarised): from 25 s (1 step) to 68 s (4 steps) on 16 vCPUs (AMD EPYC), summing to 6.0 min."]}}